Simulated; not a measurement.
{"material": "amorphous Ga₀.₈Nb₀.₂O₁.₇ on GaN", "family": "amorphous insulators on GaN and silicon carbide", "design": {"channel": "GaN", "host": "Ga", "guest": "Nb", "share": 0.2, "nitrogen": 0}, "what": "one cell of amorphous Ga₀.₈Nb₀.₂O₁.₇", "formula": "Ga35Nb9O75", "method": "Quenched from the melt with the learned potential PET-MAD, which also gave the vibrations, and relaxed with its cell in r²SCAN (our DFT code). The gap with vibrations is from one snapshot, so its difference from the gap at rest is noisy. A gap is at Γ. It passes over one filled level for every 20 anions, and up to as many empty ones that are spread over fewer than ten atoms. The optical permittivity is from r²SCAN in VASP.", "check_against_measurements": {"summary": "Barriers for holes were compared with 18 photoemission values from three groups, mostly of simple oxides on GaN. A change of insulator within one group's values was 0.63 eV off, against 1.03 eV for predicting no change, but among the metal oxides alone it was hardly better than predicting no change. Barriers for electrons failed the same check (1.6 eV off, no better than no change), and oxynitrides, the interface's own dipole and the other properties are unchecked.", "properties": {"barrier for holes": {"bar": "missed, with an error in a change of 0.63 eV, where 0.5 was allowed and predicting no change gives 1.03", "least_change_taken_as_resolved": "0.65 eV"}}, "failed": {"barrier for electrons": "an error in a change of 1.63 eV, against a bar of 0.50 and 1.60 for predicting no change"}}, "known_limit": "Against 12 measured cases on GaN and SiC, ten of this method's conduction edges were within about 0.8 eV, as often high as low. MgO's was about 3 eV too low, and that of an oxide of Al and Ti 1.5 eV too high. So a change in the barrier for electrons between insulators was no better than predicting none.", "caveats": ["By our own rule, a cell is partly crystallised if its cations' strongest Bragg peak is over half a perfect crystal's. Glassy ones have 0.15 to 0.4 of it, and some lie between.", "The hybrid's gaps of these glasses can miss those of real films by about 2 eV either way. Silica's is 9.9 eV against a measured 8.9 (Afanas'ev and Stesmans, 2000), and MgO's barriers on GaN are 2.3 eV for holes and 0.1 for electrons, against a measured 1.2 and 2.8 (Supardan and colleagues, 2019)."], "quench_ps": 14.7, "partly_crystallised": false, "density_g_cm3": 4.321, "optical_permittivity_zz": 3.271, "gap_ev": {"r2scan": 3.307, "hse06": 4.436, "dielectric_dependent_pbe0": 5.731, "dielectric_dependent_pbe0_with_vibrations": 5.423}, "cations": {"Ga": {"anions_around": 4.229, "median_bond_angstrom": 1.864}, "Nb": {"anions_around": 5.444, "median_bond_angstrom": 1.978}}, "largest_force_left_ev_angstrom": 0.043, "structure_from_learned_potential": {"lattice_angstrom": [[12.002, 0.0, 0.0], [0.0, 12.002, 0.0], [0.0, 0.0, 12.002]], "sites_fractional": [["Ga", 0.9597, 0.879, 0.9315], ["O", 0.9978, 0.1333, 0.7963], ["Ga", 0.464, 0.5658, 0.1647], ["O", 0.0769, 0.7162, 0.4223], ["O", 0.7393, 0.3879, 0.4917], ["O", 0.3557, 0.0396, 0.3988], ["O", 0.1933, 0.1574, 0.5933], ["Ga", 0.7549, 0.7349, 0.5486], ["O", 0.1905, 0.5706, 0.6016], ["Ga", 0.8129, 0.5187, 0.498], ["O", 0.9236, 0.5729, 0.7989], ["O", 0.782, 0.7802, 0.7037], ["O", 0.0112, 0.9915, 0.0166], ["O", 0.4245, 0.943, 0.5889], ["Nb", 0.2742, 0.0795, 0.2756], ["O", 0.6402, 0.7983, 0.07], ["O", 0.5981, 0.8912, 0.7684], ["O", 0.3248, 0.6227, 0.1557], ["O", 0.94, 0.493, 0.0346], ["O", 0.6378, 0.973, 0.5664], ["O", 0.5209, 0.3809, 0.3866], ["O", 0.4023, 0.5262, 0.7268], ["O", 0.9639, 0.4912, 0.5126], ["O", 0.1349, 0.1056, 0.3381], ["O", 0.8306, 0.1639, 0.95], ["Ga", 0.2841, 0.9509, 0.9984], ["Nb", 0.1155, 0.1596, 0.8924], ["O", 0.5941, 0.5599, 0.0749], ["Ga", 0.4009, 0.7755, 0.8339], ["Ga", 0.8488, 0.1727, 0.7855], ["Nb", 0.239, 0.2867, 0.6631], ["O", 0.8297, 0.6163, 0.181], ["Ga", 0.5227, 0.9981, 0.8495], ["O", 0.8772, 0.297, 0.6697], ["O", 0.4659, 0.669, 0.9233], ["O", 0.9493, 0.356, 0.22], ["Ga", 0.5109, 0.0712, 0.5947], ["Ga", 0.0926, 0.0986, 0.4893], ["O", 0.4313, 0.8141, 0.3843], ["O", 0.8442, 0.8698, 0.1575], ["O", 0.2722, 0.7223, 0.7712], ["Ga", 0.0609, 0.6119, 0.5409], ["Ga", 0.7271, 0.2998, 0.6234], ["O", 0.4688, 0.7284, 0.7004], ["Ga", 0.9845, 0.5943, 0.9314], ["O", 0.5152, 0.1125, 0.7493], ["O", 0.0556, 0.2161, 0.0233], ["O", 0.1142, 0.3693, 0.6389], ["Ga", 0.505, 0.6868, 0.4202], ["O", 0.9311, 0.7316, 0.9882], ["Ga", 0.9416, 0.2338, 0.3137], ["O", 0.4198, 0.5939, 0.5021], ["O", 0.5486, 0.4286, 0.8789], ["O", 0.9909, 0.8825, 0.3368], ["Ga", 0.7954, 0.6367, 0.7626], ["Ga", 0.7083, 0.6092, 0.2788], ["Ga", 0.6855, 0.1555, 0.0001], ["Ga", 0.1558, 0.7532, 0.8588], ["Ga", 0.8881, 0.9687, 0.2661], ["Ga", 0.7051, 0.1232, 0.2682], ["O", 0.7887, 0.2388, 0.3244], ["O", 0.9369, 0.1092, 0.215], ["Ga", 0.1156, 0.7953, 0.2955], ["Ga", 0.4606, 0.3018, 0.2619], ["Ga", 0.919, 0.7347, 0.1383], ["O", 0.7577, 0.5909, 0.6199], ["O", 0.9531, 0.0266, 0.5183], ["O", 0.7787, 0.6426, 0.4121], ["O", 0.7425, 0.1703, 0.5348], ["O", 0.2207, 0.0469, 0.9018], ["O", 0.2315, 0.8069, 0.9927], ["O", 0.5766, 0.3516, 0.6504], ["O", 0.0791, 0.7182, 0.1701], ["O", 0.1357, 0.6213, 0.9478], ["O", 0.7287, 0.0666, 0.1273], ["O", 0.9973, 0.7368, 0.6078], ["O", 0.7367, 0.3625, 0.0669], ["O", 0.6221, 0.0207, 0.959], ["O", 0.7038, 0.2386, 0.7724], ["Ga", 0.6113, 0.6838, 0.9836], ["O", 0.4743, 0.4071, 0.1486], ["Nb", 0.785, 0.0274, 0.5346], ["Nb", 0.537, 0.2823, 0.7976], ["Nb", 0.3195, 0.886, 0.4581], ["O", 0.8087, 0.9097, 0.9166], ["O", 0.3924, 0.2865, 0.7605], ["Nb", 0.3321, 0.626, 0.6278], ["Nb", 0.0053, 0.8538, 0.5066], ["O", 0.5689, 0.2478, 0.9666], ["O", 0.2325, 0.8852, 0.3159], ["O", 0.8382, 0.8584, 0.5065], ["O", 0.007, 0.2416, 0.4527], ["O", 0.6653, 0.6245, 0.848], ["O", 0.7679, 0.0128, 0.3575], ["O", 0.0453, 0.8404, 0.8158], ["O", 0.5937, 0.2254, 0.2557], ["O", 0.6062, 0.7551, 0.5165], ["Ga", 0.7513, 0.9096, 0.7757], ["Ga", 0.7212, 0.9217, 0.0481], ["O", 0.288, 0.7696, 0.5516], ["O", 0.406, 0.9141, 0.9011], ["Nb", 0.8474, 0.4415, 0.1438], ["O", 0.3347, 0.2223, 0.2559], ["Ga", 0.5421, 0.8435, 0.6269], ["O", 0.5084, 0.184, 0.5029], ["Ga", 0.5865, 0.4008, 0.0321], ["Ga", 0.2083, 0.6764, 0.0774], ["Ga", 0.9835, 0.3421, 0.5697], ["Ga", 0.9401, 0.1188, 0.0571], ["O", 0.5555, 0.6288, 0.2859], ["O", 0.8076, 0.0347, 0.7044], ["O", 0.298, 0.014, 0.134], ["O", 0.3336, 0.3561, 0.5601], ["Ga", 0.6734, 0.34, 0.355], ["O", 0.1409, 0.9386, 0.5153], ["O", 0.193, 0.272, 0.8226], ["Ga", 0.5191, 0.5673, 0.8122], ["Ga", 0.4775, 0.3293, 0.527], ["O", 0.7321, 0.4573, 0.2719]]}, "structure_after_r2scan": {"lattice_angstrom": [[11.928, -0.018, -0.219], [-0.018, 12.14, -0.159], [-0.219, -0.159, 11.886]], "sites_fractional": [["Ga", 0.9587, 0.8722, 0.9393], ["O", 0.0029, 0.1368, 0.7992], ["Ga", 0.4634, 0.5629, 0.1618], ["O", 0.0671, 0.7188, 0.418], ["O", 0.7397, 0.3879, 0.495], ["O", 0.3605, 0.0384, 0.3944], ["O", 0.1941, 0.1594, 0.5996], ["Ga", 0.7547, 0.7366, 0.5517], ["O", 0.1929, 0.5694, 0.5819], ["Ga", 0.8096, 0.52, 0.5009], ["O", 0.9187, 0.5678, 0.7971], ["O", 0.7841, 0.7803, 0.7088], ["O", 0.0125, 0.9767, 0.0373], ["O", 0.42, 0.9477, 0.5885], ["Nb", 0.273, 0.0817, 0.2751], ["O", 0.6337, 0.8004, 0.0675], ["O", 0.5989, 0.8939, 0.7642], ["O", 0.3246, 0.6197, 0.1531], ["O", 0.9406, 0.4922, 0.0386], ["O", 0.6342, 0.9768, 0.5615], ["O", 0.5214, 0.3809, 0.387], ["O", 0.4079, 0.5277, 0.7129], ["O", 0.9616, 0.4924, 0.5156], ["O", 0.1363, 0.1067, 0.3426], ["O", 0.8372, 0.1593, 0.955], ["Ga", 0.2849, 0.9465, 0.9971], ["Nb", 0.1283, 0.163, 0.8911], ["O", 0.5934, 0.5586, 0.0749], ["Ga", 0.3976, 0.7706, 0.8293], ["Ga", 0.8532, 0.1723, 0.7894], ["Nb", 0.2442, 0.2911, 0.6636], ["O", 0.8291, 0.616, 0.1839], ["Ga", 0.5185, 0.9957, 0.846], ["O", 0.882, 0.2996, 0.675], ["O", 0.4641, 0.6642, 0.9171], ["O", 0.9536, 0.36, 0.2283], ["Ga", 0.5088, 0.0732, 0.5896], ["Ga", 0.0913, 0.0999, 0.4924], ["O", 0.4265, 0.8163, 0.3813], ["O", 0.8385, 0.8672, 0.1588], ["O", 0.2656, 0.7151, 0.7663], ["Ga", 0.0581, 0.6157, 0.5345], ["Ga", 0.7315, 0.3009, 0.6251], ["O", 0.4597, 0.7373, 0.6911], ["Ga", 0.9796, 0.5901, 0.9336], ["O", 0.5149, 0.1119, 0.7498], ["O", 0.0713, 0.2055, 0.0286], ["O", 0.1186, 0.3758, 0.6488], ["Ga", 0.5018, 0.6916, 0.4147], ["O", 0.9195, 0.7259, 0.9861], ["Ga", 0.9434, 0.237, 0.316], ["O", 0.4178, 0.5966, 0.4898], ["O", 0.5492, 0.4234, 0.882], ["O", 0.9866, 0.8856, 0.338], ["Ga", 0.7915, 0.6379, 0.7649], ["Ga", 0.7085, 0.6095, 0.2798], ["Ga", 0.6912, 0.1514, 0.0022], ["Ga", 0.1523, 0.7465, 0.856], ["Ga", 0.8871, 0.9737, 0.2624], ["Ga", 0.7027, 0.1252, 0.2704], ["O", 0.7897, 0.2415, 0.3239], ["O", 0.9389, 0.1118, 0.217], ["Ga", 0.1085, 0.7974, 0.2953], ["Ga", 0.4581, 0.3021, 0.2594], ["Ga", 0.9127, 0.7339, 0.138], ["O", 0.7504, 0.5934, 0.6196], ["O", 0.9537, 0.0276, 0.5234], ["O", 0.7814, 0.6446, 0.4159], ["O", 0.7443, 0.1708, 0.5365], ["O", 0.2211, 0.042, 0.8994], ["O", 0.2338, 0.8033, 0.9924], ["O", 0.5813, 0.3513, 0.6528], ["O", 0.0754, 0.7187, 0.1664], ["O", 0.1315, 0.6201, 0.9469], ["O", 0.728, 0.0641, 0.1309], ["O", 0.0018, 0.7405, 0.6071], ["O", 0.7399, 0.3632, 0.0701], ["O", 0.6214, 0.0202, 0.9574], ["O", 0.709, 0.2375, 0.774], ["Ga", 0.6094, 0.6808, 0.9848], ["O", 0.4749, 0.4057, 0.147], ["Nb", 0.7837, 0.0286, 0.5345], ["Nb", 0.5441, 0.2772, 0.7968], ["Nb", 0.3148, 0.888, 0.4559], ["O", 0.8088, 0.9117, 0.9209], ["O", 0.3983, 0.2899, 0.7544], ["Nb", 0.3334, 0.628, 0.6161], ["Nb", 0.0033, 0.8572, 0.5076], ["O", 0.575, 0.2449, 0.9665], ["O", 0.227, 0.8869, 0.3115], ["O", 0.836, 0.8611, 0.5117], ["O", 0.0073, 0.2428, 0.4594], ["O", 0.6642, 0.6206, 0.8494], ["O", 0.7696, 0.0164, 0.3576], ["O", 0.0418, 0.8374, 0.8219], ["O", 0.5916, 0.2264, 0.2519], ["O", 0.6052, 0.7586, 0.5151], ["Ga", 0.753, 0.9122, 0.7767], ["Ga", 0.7175, 0.9207, 0.0485], ["O", 0.2844, 0.7697, 0.5421], ["O", 0.4047, 0.91, 0.897], ["Nb", 0.8513, 0.4438, 0.1493], ["O", 0.3313, 0.2236, 0.2567], ["Ga", 0.5385, 0.8476, 0.6223], ["O", 0.5092, 0.1862, 0.5021], ["Ga", 0.5885, 0.3975, 0.0354], ["Ga", 0.2065, 0.6782, 0.078], ["Ga", 0.9857, 0.3472, 0.5761], ["Ga", 0.9533, 0.1124, 0.0585], ["O", 0.5555, 0.6298, 0.2839], ["O", 0.8092, 0.0344, 0.7072], ["O", 0.301, 0.0144, 0.1334], ["O", 0.3317, 0.352, 0.5528], ["Ga", 0.6746, 0.3423, 0.3536], ["O", 0.1415, 0.9409, 0.5157], ["O", 0.2072, 0.2734, 0.828], ["Ga", 0.5192, 0.5563, 0.8138], ["Ga", 0.4781, 0.3306, 0.5264], ["O", 0.7342, 0.4594, 0.2758]]}, "run_times": ["r²SCAN and HSE06 on the channel's crystal in our DFT code (4 atoms): 11 s on 16 vCPUs (Intel Xeon).", "melt, quench and vibrations of the glass with PET-MAD, 6 runs (119 atoms): 2,538 to 2,994 s each on 4 vCPUs (AMD EPYC).", "r²SCAN relaxation of the glass in our DFT code, 6 runs (119 atoms): 226 to 784 s each on 16 vCPUs (AMD EPYC).", "levels of the glass in our DFT code, once with HSE06 and twice with dielectric-dependent PBE0, 6 runs (119 atoms): 378 to 863 s each on 16 vCPUs (AMD EPYC, Intel Xeon).", "melt and quench of the insulator on the channel with PET-MAD, 10 runs (301 atoms): 961 to 3,075 s each on 16 vCPUs (AMD EPYC, Intel Xeon).", "r²SCAN relaxation of the stack in our DFT code, 10 runs (391 atoms): 433 to 1,343 s each on 16 vCPUs (AMD EPYC, Intel Xeon)."]}